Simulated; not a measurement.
{"formula": "SrGaSbO", "space_group": "P6_3mc", "property": "Seebeck coefficient against doping and temperature", "of": {"carriers": "electrons"}, "method": {"name": "Boltzmann equation at a constant relaxation time, on HSE06's bands with spin–orbit coupling, as our own script fitted them to its levels and r²SCAN's", "program": "The DFT code and BoltzTraP2 26.3.1", "known_error": "In our only tests with gaps over 1 eV in r²SCAN, on three oxides and TiCoSb, whose gaps reach 2.2 eV, it fell short of all 14 measured coefficients, typically by a third. Our checks add no k-points between the lines that a note describes, so a value can occasionally be off by several times what they show, above all where many bands cross near an edge, as in a supercell."}, "notes": ["Each mass is that of one parabolic band with as many electrons and the same conductivity or Seebeck coefficient.", "While one sign of carrier conducts, the coefficient depends on how the relaxation time changes with energy, and not on its length. The second set of values has scattering in proportion to the density of states, which in doped crystals missed measurements by more, nearly always falling short, and sometimes had the wrong sign.", "The highest power factor is sought among the dopings of 10¹⁷ to 10²¹ per cm³ that give the coefficient the carriers' own sign, and leave the Fermi level within 0.5 eV of the gap.", "Doping only moves the Fermi level in the static crystal's bands, which is crude at 10²¹ per cm³. Phonon drag and polarons are left out, and whether the crystal can be so doped or so heated isn't calculated.", "The remaining notes are on the crystal's structure and ground state.", "The gap in r²SCAN is typically 20 to 30% too narrow, by our tests.", "With spin–orbit coupling a gap in r²SCAN is usually too narrow, so it needn't be nearer the real one than the gap without."], "caution": "Some of these results are doubtful; see the notes after them.", "values": {"net_doping_per_cm3": [1e+18, 1e+19, 1e+20, 1e+21], "seebeck_coefficient_microvolt_per_K": {"300 K": [-524, -328, -149, -44], "600 K": [-622, -424, -234, -83], "900 K": [-678, -480, -285, -114]}, "seebeck_coefficient_with_scattering_by_density_of_states_microvolt_per_K": {"300 K": [-473, -278, -103, -33], "600 K": [-562, -365, -176, -58], "900 K": [-619, -422, -230, -82]}, "seebeck_coefficient_by_axis_microvolt_per_K": {"a": {"300 K": [-525, -329, -150, -45], "600 K": [-623, -426, -235, -83], "900 K": [-679, -481, -287, -114]}, "c": {"300 K": [-504, -307, -119, -3], "600 K": [-571, -373, -177, -28], "900 K": [-616, -418, -222, -72]}}, "conductivity_over_relaxation_time_1e18_per_ohm_m_s": {"300 K": [0.1, 1.0, 9.8, 79], "600 K": [0.093, 0.93, 9.1, 77], "900 K": [0.086, 0.86, 8.4, 75]}, "conductivity_over_relaxation_time_by_axis_1e18_per_ohm_m_s": {"a": {"300 K": [0.15, 1.4, 14, 120], "600 K": [0.14, 1.3, 13, 110], "900 K": [0.13, 1.3, 12, 110]}, "c": {"300 K": [0.013, 0.12, 1.1, 2.9], "600 K": [0.0087, 0.086, 0.76, 2.8], "900 K": [0.0061, 0.061, 0.55, 2.7]}}, "undoped_seebeck_coefficient_microvolt_per_K": {"900 K": -55}, "undoped_seebeck_coefficient_with_scattering_by_density_of_states_microvolt_per_K": {"900 K": 581}, "undoped_seebeck_coefficient_by_axis_microvolt_per_K": {"a": {"900 K": -50}, "c": {"900 K": null}}, "undoped_conductivity_over_relaxation_time_1e18_per_ohm_m_s": {"900 K": 0.0012}, "undoped_conductivity_over_relaxation_time_by_axis_1e18_per_ohm_m_s": {"a": {"900 K": 0.0018}, "c": {"900 K": 6.4e-05}}, "undoped_carriers_of_each_sign_per_cm3": {"900 K": 6800000000000000.0}, "fermi_level_above_the_conduction_band_bottom_eV": {"300 K": [-0.09, -0.03, 0.05, 0.24], "600 K": [-0.24, -0.12, 0.01, 0.23], "900 K": [-0.42, -0.24, -0.05, 0.21]}, "conductivity_mass_in_electron_masses": {"300 K": [0.28, 0.28, 0.29, 0.36], "600 K": [0.3, 0.3, 0.31, 0.36], "900 K": [0.33, 0.33, 0.33, 0.38]}, "seebeck_mass_in_electron_masses": {"300 K": [1.3, 1.3, 1.3, 1.5], "600 K": [1.4, 1.4, 1.4, 1.4], "900 K": [1.4, 1.4, 1.4, 1.4]}, "highest_power_factor_over_relaxation_time_1e10_W_per_m_K2_s": {"300 K": 22, "600 K": 62, "900 K": 100}, "doping_at_that_power_factor_per_cm3": {"300 K": 1e+20, "600 K": 4e+20, "900 K": 6e+20}, "seebeck_coefficient_at_that_power_factor_microvolt_per_K": {"300 K": -127, "600 K": -136, "900 K": -152}, "gap_of_these_bands_eV": 1.49}, "structure": {"cell": {"a": 4.216, "c": 12.336}, "sites": [["Sr", "2b", "1/3", "2/3", 0], ["Ga", "2a", 0, 0, 0.2012], ["Sb", "2b", "1/3", "2/3", 0.2857], ["O", "2a", 0, 0, 0.0501]], "relaxed_in": "r²SCAN", "starting_structure": "a guess, made by putting other elements into another crystal's structure, and relaxing or resizing it with learned potentials"}, "ground_state": {"method": "r²SCAN", "program": "dft", "energy_above_hull_meV_per_atom": 7, "magnetic_order": "none"}, "notes_on_the_results": {"notes": ["The bands are r²SCAN's, corrected by a fit to HSE06's own levels at 39 k-points. Near the edges the fit misses a point that is left out of it by about 1 meV, on average.", "The bands have a gap of 1.49 eV, against a gap of 1.19 eV in r²SCAN with spin–orbit coupling.", "The sums count the calculated bands' states within 1.2 eV of the band edges, with BoltzTraP2's limit on the Fermi function's argument (fd._FD_XMAX) set to 60. For the second set, our script finds the mean squared velocity at each energy in bins of 0.005 meV, on up to eight randomly shifted k-meshes.", "BoltzTraP2 interpolated the bands from 345 k-points that symmetry leaves distinct, and misses further points near the edges by about 1 meV. The crystal's lattice planes lie up to 12.3 Å apart, so each k-point near a band edge was put on a line of 12 across the zone, at right angles to those planes. As a check, the sums were repeated with lines of half as many, and with a Fourier series that is smoother from one line to the next, each time with other random shifts. That changes the given tables of Seebeck coefficients and conductivities by 3% or less, with a coefficient's size taken as at least 86 μV/K and at most 500. Any that it changes by over 5%, or doesn't give, is null, as is an axis's coefficient wherever its conductivity is. So is any mass or power factor that rests on one, or itself changes by over 10%, or whose best doping isn't settled.", "The undoped values hang on the gap, and the coefficient above all on the assumption that electrons and holes have the same relaxation time. At 900 K the two sets disagree even in its sign, so the bands alone don't settle it. At 900 K they hold only for a perfect crystal, since a real one's defects can outnumber so few carriers. At 300 and 600 K so few carriers cross the gap that they aren't given.", "The values without an axis are for grains of all orientations side by side. It can conduct under 5% as well along c as it does at best, so the coefficient there is of little use, and a few carriers of the other sign can set it.", "The remaining notes are on the crystal's structure and ground state.", "The crystal lies 7 meV per atom above another structure of this formula, one from our own calculations in space group R3m."]}, "run_times": {"this_property": ["r²SCAN+SOC single point with band energies, 4 runs (8 atoms, 72 k-points): from 12 s (bands at 24 k-points) to 29 s (bands at 74 k-points) on 16 vCPUs (AMD EPYC), summing to 83 s.", "r²SCAN+SOC single point with band energies, 2 runs (8 atoms, 72 k-points): 22 s (bands at 8 k-points) and 27 s (bands at 14 k-points) on 4 vCPUs (AMD EPYC).", "Gaussian-process model of a hybrid's correction to the bands, 3 runs: 1 to 2 s each on 4 vCPUs, summing to 4 s.", "HSE06+SOC single point with band energies, 2 runs (8 atoms, 32 k-points, light settings): 2.5 min (bands at 13 k-points) and 4.2 min (bands at 18 k-points) on 16 vCPUs (AMD EPYC).", "r²SCAN+SOC single point with band energies (8 atoms, 72 k-points, bands at 135 k-points): 79 s on 16 vCPUs (Intel Xeon).", "BoltzTraP2, band interpolation and Boltzmann transport, 3 runs (8 atoms, 16 bands): from 31 s (345 irreducible k-points) to 43 s (303 irreducible k-points) on 4 vCPUs (AMD EPYC), summing to 1.9 min.", "Together these used 2.7 vCPU-hours."]}}